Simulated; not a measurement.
{"formula": "SrCa3Si4", "space_group": "Pmm2", "property": "orbital make-up of the electronic states", "method": {"name": "r²SCAN, with Löwdin's projections of the states", "program": "our DFT code", "known_error": "In our tests on 61 crystals, our DFT code and VASP agreed within 0.05 eV on a centre and 1 point on a share nine times in ten, but another choice of orbitals often changes a share by 10 to 60% of itself, and typically moves a centre by 0.1 eV, or by 0.3 for an early metal's d and 0.7 for a metal's p."}, "notes": ["Our DFT code projects the states on free atoms' orbitals, made orthogonal by Löwdin's method, and our own script averages over energy, so counts and shares are approximate.", "A shell's centre is the mean energy of the middle 80% of its filled states, over all its element's atoms, and its marks are the means around their 10% and 90% points. Its count includes its share of the bonds, so a formally empty shell has one too.", "Energies are from the Fermi level, and states are counted down to −17 eV. A shell may have gaps between its marks, so its centre is a mean and needn't be a level. Weight in a distant band can pull a mark far out, and the centre too.", "Densities of states are of both spins, and are converged to about 5%, except beside narrow peaks and in dips. Those at the Fermi level are averaged over about 0.1 eV, so beside a steep edge they take in its tail.", "The rest of the states lies in shells that aren't named, such as most elements' outer s, or in no orbital, as between the atoms. Most metals' empty p shells aren't projected on, so their neighbours' counts and shares take in part of that weight.", "The empty d shells of Sr and Ca are projected on for the shares, and not for the counts.", "The d shells of Sr and Ca are wide enough to take in part of the neighbours' states, so their weight at the Fermi level can be too high."], "structure": {"cell": {"a": 3.937, "b": 4.607, "c": 10.913}, "sites": [["Sr", "1a", 0, 0, 0], ["Ca", "1b", 0, 0.5, 0.4987], ["Ca", "1c", 0.5, 0, 0.7174], ["Ca", "1d", 0.5, 0.5, 0.2286], ["Si", "1a", 0, 0, 0.2967], ["Si", "1b", 0, 0.5, 0.7834], ["Si", "1c", 0.5, 0, 0.431], ["Si", "1d", 0.5, 0.5, 0.9166]], "relaxed_in": "r²SCAN", "starting_structure": "a calculated one from the Materials Project"}, "values": {"filled_shells": {"Si 3p": {"electrons_per_atom": 3.6, "centre_eV": -2.76, "lower_mark_eV": -6.2, "upper_mark_eV": -1.1}}, "states_at_the_fermi_level_per_eV_per_atom": 0.35, "mean_states_per_eV_per_atom_in_ranges_from_the_fermi_level": {"−1.5 to 0 eV": 0.31, "−0.3 to 0 eV": 0.28, "0 to 0.3 eV": 0.43, "0 to 1.5 eV": 0.55}, "shares_at_the_fermi_level_percent": {"Ca 3d": 40, "Si 3p": 25, "Sr 4d": 18, "the rest": 16}, "states_at_the_fermi_level_per_eV_per_atom_of_its_element": {"Sr 4d": 0.51, "Ca 3d": 0.38, "Si 3p": 0.18}}, "ground_state": {"method": "r²SCAN", "program": "our DFT code", "energy_above_hull_meV_per_atom": 10, "magnetic_order": "none"}, "notes_on_the_results": {"notes": ["Within 1.5 eV of the Fermi level the density of states, per eV and atom and averaged over about 0.1 eV, is highest (0.63) at +0.45 eV. Within 1.5 eV of the Fermi level it is lowest (0.18) at −0.45 eV."]}, "run_times": {"this_property": ["Our DFT code, r²SCAN single point with density of states, 2 runs (8 atoms, 288 k-points, 1,428-point k-mesh for the density of states): 29 s each on 16 vCPUs (AMD EPYC).", "Of these, the runs added for the analysis of the shells (methods run: r²SCAN) used 7.7 vCPU-minutes.", "Of these, the runs added for the analysis of the Fermi level (methods run: r²SCAN) used 7.7 vCPU-minutes.", "A calculation may also rest on runs that weren't added for it."]}}